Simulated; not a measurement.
{"formula": "Ba3SrO4", "space_group": "Cmmm", "property": "point defect", "of": {"defect": "Cl on O's site", "site": ["O", "4h", 0.2595, 0, 0.5]}, "method": {"name": "HSE06 supercell at one k-point, with the atoms held where r²SCAN left them after a search in PBEsol, and corrected for its size", "program": "VASP 6.6.1, with our DFT code for the band gap and the permittivities, and pydefect 0.10.1 for the correction"}, "notes": ["Charges from +1 to −1 were calculated, in a supercell of 48 atoms whose images lie 10.2 Å apart. There, at one mean-value k-point, away from Γ, VASP relaxed eleven defect structures with PBEsol, and then, with r²SCAN, the best at each charge that the defect held. A relaxation stops, often at its first step in the second functional, once it is predicted to gain under 4 meV more in the first or 8 meV in the second, and that gain is counted. One that runs out of steps may have up to 50 meV left. The size correction (after Kumagai and Oba) uses a static permittivity of 49 to 64 by axis. Of two sites it is on the one that is lowest at a charge of +1, by 0.14 eV in PBEsol. Its other charges were started only there, and on another site its levels may differ.", "Only the nearest neighbours are listed, so longer bonds may be left out.", "The remaining notes are on the crystal's structure and ground state.", "The gap in r²SCAN is typically 20 to 30% too narrow, by our tests."], "caution": "Some of these results are doubtful; see the notes after them.", "structure": {"cell": {"a": 7.719, "b": 10.903, "c": 3.853}, "sites": [["Ba", "2a", 0, 0, 0], ["Ba", "4f", 0.25, 0.25, 0.5], ["Sr", "2b", 0.5, 0, 0], ["O", "4h", 0.2595, 0, 0.5], ["O", "4i", 0, 0.2559, 0]], "relaxed_in": "r²SCAN", "starting_structure": "a calculated one from the Alexandria database"}, "values": {"host_band_gap_eV": 3.4, "stable_charges": [1, 0], "further_charges_may_be_stable": true, "transition_levels": [{"charges": "+1/0", "above_valence_band_eV": 3.4, "below_conduction_band_eV": 0.0, "kind": "shallow donor"}]}, "ground_state": {"method": "r²SCAN", "program": "our DFT code", "energy_above_hull_meV_per_atom": 24, "magnetic_order": "none"}, "notes_on_the_results": {"notes": ["VASP then ran HSE06 on two of the defect's structures and on the perfect cell, with the atoms held. Those are the states that were stable in r²SCAN or might become so, and the hybrid hasn't tested any other charge. The valence-band top is the perfect cell's highest level, moved by r²SCAN's step from its k-point to the true top, and the gap of 3.4 eV is HSE06's by our DFT code.", "As the Fermi level rises through the gap, the defect's charge goes from +1 to 0. (+1/0) is shallow: no deeper state of its electron was found, and a hydrogen-like model with a calculated band mass of 0.5 free-electron masses binds it by under 0.01 eV. No negative state was found to be stable in the gap.", "Counting from the valence-band top, the study from r²SCAN's energies, in the same gap, has (+1/0) shallow, under 0.01 eV from the conduction-band bottom by a hydrogen-like model.", "At a charge of +1, it has 2 Sr at 2.87 Å and 4 Ba at 2.95 to 3.08 Å, where O had 2 Sr at 2.68 Å and 4 Ba at 2.73 to 2.78 Å.", "In HSE06 some of the charge is in a band at a charge of 0, so that state is left out.", "At a charge of −1 the extra electrons spread widely from each of the search's usual starting structures that settled in PBEsol, whose conduction band lies too low. So four distorted starting structures were relaxed again at a k-point where that band lies 0.61 eV higher. None gave a settled structure with those electrons localised in the gap. A DX centre isn't ruled out.", "These further numbers aren't settled. A state at a charge of 0 isn't counted, since some of the charge is in a band. If it is counted, then by HSE06's own states, at +1 and 0, (+1/0) lies 0.11 eV inside the conduction band. The energy of so spread an electron depends on the cell. At its one k-point, the perfect crystal's lowest empty level lies 0.34 eV above the conduction-band bottom, and the electron gains up to 0.13 eV by exchange with itself.", "A shallow level's depth isn't the hybrid's own, since the model takes its mass and permittivity from the study in r²SCAN. HSE06 often makes so wide a gap too narrow, by a few tenths of an eV or, in the widest, by over 2 eV, so levels may lie further from one edge or both than is given, and one just inside the true gap may be missed."], "on_the_method": {"known_error": "Twenty donors' levels were 0.13 eV from measured ones on average, but the eight deeper than 0.1 eV were 0.3 off and the worst 1.2."}}, "run_times": {"this_property": ["Our DFT code, r²SCAN single point (8 atoms, 54 k-points): 5 s on 4 vCPUs (AMD EPYC).", "Our DFT code, HSE06 single point with band energies (8 atoms, 54 k-points, bands at 1 k-point): 27 s on 16 vCPUs (AMD EPYC).", "Our DFT code, r²SCAN single point with band energies (8 atoms, 128 k-points, bands at 4 k-points): 7 s on 4 vCPUs (AMD EPYC).", "Our DFT code, r²SCAN DFPT Γ-point phonons, permittivity and Born charges with their ground state (8 atoms, 96 k-points, further k-points of its own for the field's response): 20 s on 16 vCPUs (AMD EPYC).", "pydefect, finite-size charge corrections, 11 runs: 2 to 3 s each on 4 vCPUs (AMD EPYC), summing to 25 s.", "Its runs, timed or not, include those on the perfect crystal, and the semilocal search for the defect's structures."]}}